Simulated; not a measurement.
{"material": "amorphous SiO₂/largely crystalline HfO₂ with an oxide layer of Ga", "family": "dipole layers between amorphous silica and largely crystalline hafnia", "design": {"dopant": "Ga", "codopant": null, "share": 50}, "added_cations_1e14_per_cm2": {"Ga": 7.26}, "method": "Learned potentials made this structure. NEP89 quenched the two films, and PET-MAD relaxed them, and then, with every mass set to 25 u, melted the middle of the stack at 5000 K, held it at 3200 K for 4.5 ps, cooled it to 1400 K in 9 ps and then to 100 K, and relaxed it. r²SCAN at 500 eV (PAW, Γ point, dipole correction) then relaxed it for up to 12 steps, towards 0.12 eV/Å. Atoms tagged 0 stayed where the potentials put them, and those tagged 2 moved as one body. The undoped stacks' and crystalline oxides' values were calculated beforehand in the DFT code, with the same PAW files. A threshold shift is the vacuum step of a blank, which is the same stack with a layer of HfO₂, less this stack's.", "check_against_measurements": "This method missed its check: for six elements, differences between mean shifts were 0.32 V off, where 0.25 was allowed and predicting no change gives 0.44. That supports a large change's direction, and not its size. The other quantities are unchecked. No measured shift was compared for Ga.", "limits": "There is no silicon channel, gate metal or fixed charge, and the layer was put at the interface by hand. The potentials have no explicit long-range electrostatics. PET-MAD's energies favour large dipoles more than r²SCAN's do, so it probably exaggerates differences between layers. The slab's free faces can set its gap. The melt's height is fixed by an assumed volume for each oxide, which the added thickness mostly repeats.", "note": "This is one small glass. Its step scatters from glass to glass by 0.6 to 1.2 V, depending on the layer, so only the mean of many is a prediction. A state's shares are as the DFT code divides it among the atoms, and another division would give other shares.", "zero_of_the_shifts": "The blank only adds HfO₂ to HfO₂, which should shift nothing, yet its vacuum step lies 0.26 ± 0.05 V from that of the stack with no layer, for an unknown cause. So the zero of these shifts is unsure by about that much, and those from the blank were mostly more negative than the measured ones.", "threshold_shift_of_all_cells_V": {"mean": 0.137, "standard_error": 0.067, "cells": 128, "mean_from_the_stack_with_no_layer": 0.402}, "r2SCAN": {"vacuum_step_hafnia_less_silica_eV": -1.387, "slab_gap_eV": 3.762, "highest_filled_state_shares": {"Si": 0.0, "O": 0.94, "Hf": 0.05, "Ga": 0.01}, "lowest_empty_state_shares": {"Si": 0.03, "O": 0.57, "Hf": 0.14, "Ga": 0.25}, "threshold_shift_V": -0.465, "largest_force_left_eV_per_angstrom": 0.113, "dopants": {"Ga": {"effective_coordination_number": 4.18, "oxygen_bond_angstrom": 1.875, "share_of_its_oxygens_on_Si": 0.37, "share_of_its_oxygens_on_Hf": 0.7}}, "Si_O_Si_bridges": 40, "oxygens_on_one_Si": 16, "O_O_bonds": 0}, "structure_from_the_learned_potentials": {"cell_angstrom": [10.5, 10.5, 28.0], "elements": "Si Si Si O O O O O Si O O O O O O O O O Si O Si O O O Si O O O O O Si O Si O O Si Si O Si Si Si O O O Si O O O Si O O Si O Si Si O O O O O O O O Si O O O Si Si O Si Si Hf O O Hf Hf O Hf O O O O O O Hf O Hf O Hf Hf O O Hf Hf O O O O Hf O O Hf O O O O Hf Hf Hf O Hf O O O O O Hf O O O O O Hf O Hf Hf O Hf O O O Hf O Hf O O O O O Hf O O O O Ga Ga O O Ga Ga O O Ga O O O O Ga O Ga O Ga O", "tags": "10100011001001011011010010101011010110001111011001101101000110010101100012212221222112122222121212221112112111221111212111212122111122222121112111111111111111111111", "positions_angstrom": [[5.258, 9.359, 10.423], [5.356, 6.507, 5.623], [5.527, 1.592, 8.973], [4.18, 5.397, 5.462], [1.628, 4.806, 5.39], [1.114, 8.47, 7.557], [5.908, 5.177, 11.86], [9.918, 1.255, 19.417], [8.049, 5.33, 5.835], [6.78, 2.412, 8.288], [0.057, 1.574, 12.355], [6.089, 2.103, 5.771], [2.906, 4.525, 7.686], [2.574, 2.554, 12.35], [0.042, 10.028, 5.758], [7.819, 2.063, 14.94], [3.96, 4.787, 13.736], [6.75, 5.894, 5.03], [2.804, 5.611, 8.902], [8.615, 7.41, 13.735], [1.043, 8.726, 5.965], [5.58, 8.067, 9.484], [2.514, 9.02, 5.406], [9.442, 9.755, 8.091], [0.288, 1.712, 9.301], [4.476, 9.098, 7.309], [3.627, 9.458, 10.409], [7.927, 3.803, 6.343], [1.991, 10.376, 12.216], [8.487, 1.21, 6.54], [0.161, 4.683, 10.17], [1.597, 1.267, 10.159], [0.017, 8.71, 8.715], [0.096, 4.582, 11.776], [3.513, 2.834, 5.749], [1.61, 1.406, 11.794], [9.232, 0.835, 11.735], [0.571, 7.324, 5.304], [4.574, 1.642, 6.122], [4.758, 7.742, 8.143], [6.892, 1.864, 13.653], [9.455, 1.11, 10.122], [5.005, 2.525, 10.171], [7.826, 1.432, 12.352], [0.358, 5.767, 5.744], [0.378, 3.29, 9.44], [0.939, 9.067, 10.041], [5.62, 6.753, 7.206], [9.351, 6.058, 8.269], [1.361, 5.667, 9.681], [9.197, 5.087, 9.547], [4.083, 9.208, 5.728], [3.838, 5.282, 10.055], [0.08, 4.82, 13.368], [9.804, 0.37, 6.962], [9.606, 7.45, 9.04], [4.896, 7.964, 5.004], [0.142, 5.61, 7.364], [4.504, 1.344, 7.727], [9.241, 9.726, 12.15], [6.261, 5.558, 14.546], [0.369, 1.413, 7.667], [4.37, 0.25, 5.305], [5.568, 4.703, 13.347], [9.456, 5.36, 5.008], [2.302, 7.898, 12.112], [3.315, 7.041, 8.31], [2.193, 9.167, 11.107], [9.178, 8.915, 13.578], [8.207, 6.273, 7.155], [3.06, 4.377, 6.063], [7.349, 2.369, 6.752], [9.731, 3.172, 15.721], [9.918, 5.211, 22.94], [6.421, 8.018, 22.995], [8.19, 2.414, 18.984], [1.171, 9.169, 22.564], [9.92, 10.461, 22.941], [8.168, 3.919, 22.569], [0.875, 3.698, 14.291], [1.17, 7.7, 21.174], [1.168, 5.175, 20.982], [2.918, 5.212, 22.935], [5.688, 0.742, 13.961], [5.917, 9.096, 11.866], [2.92, 1.336, 21.465], [2.841, 0.966, 19.199], [8.171, 9.168, 22.568], [6.416, 2.769, 22.996], [6.418, 1.332, 21.471], [1.169, 3.92, 22.564], [8.167, 2.448, 21.182], [3.336, 3.632, 15.86], [2.92, 6.586, 21.466], [8.078, 8.308, 18.511], [4.678, 10.425, 20.983], [5.133, 8.872, 14.876], [2.92, 8.022, 22.991], [4.675, 5.176, 20.984], [4.67, 3.919, 22.566], [2.786, 6.861, 15.535], [3.104, 3.728, 18.61], [0.965, 10.467, 18.84], [8.17, 7.698, 21.18], [6.465, 9.042, 19.298], [1.453, 0.622, 17.056], [8.168, 5.172, 20.985], [1.06, 4.441, 18.733], [2.713, 7.333, 17.688], [1.814, 7.818, 14.016], [4.672, 7.7, 21.177], [9.917, 1.333, 21.468], [3.282, 6.381, 19.349], [9.552, 3.995, 19.107], [0.13, 9.019, 14.327], [2.554, 9.467, 15.055], [8.168, 10.423, 20.986], [2.797, 2.172, 17.245], [6.419, 5.21, 22.943], [6.451, 1.326, 19.325], [4.668, 5.937, 17.102], [0.823, 3.189, 17.115], [1.168, 10.425, 20.982], [8.398, 0.292, 16.199], [9.922, 8.021, 22.992], [5.126, 10.38, 18.736], [4.673, 9.169, 22.566], [1.167, 2.448, 21.174], [8.066, 6.054, 15.157], [6.781, 3.939, 18.722], [6.68, 10.058, 16.959], [9.275, 6.792, 19.118], [6.421, 6.583, 21.469], [4.67, 2.45, 21.176], [9.918, 6.584, 21.467], [6.42, 10.459, 22.944], [2.921, 10.462, 22.934], [4.388, 0.89, 16.946], [2.917, 2.772, 22.99], [5.992, 3.155, 13.379], [4.898, 5.046, 18.882], [1.535, 8.659, 18.462], [9.92, 2.771, 22.993], [9.324, 9.679, 17.679], [2.719, 1.437, 14.94], [8.128, 5.299, 19.016], [6.238, 9.513, 13.55], [4.34, 8.709, 17.629], [1.217, 5.955, 17.651], [5.794, 8.398, 16.546], [2.702, 3.135, 14.096], [6.478, 6.367, 19.322], [10.118, 1.097, 15.196], [4.117, 0.079, 15.261], [0.643, 6.253, 13.767], [7.966, 9.727, 14.39], [7.399, 7.421, 16.692], [8.78, 4.818, 16.535], [1.211, 0.238, 15.22], [9.102, 4.564, 14.042], [5.054, 4.204, 10.631], [5.876, 0.176, 9.687], [3.834, 5.354, 15.575], [8.679, 2.026, 17.159]]}, "structure_after_r2SCAN": {"cell_angstrom": [10.5, 10.5, 28.0], "elements": "Si Si Si O O O O O Si O O O O O O O O O Si O Si O O O Si O O O O O Si O Si O O Si Si O Si Si Si O O O Si O O O Si O O Si O Si Si O O O O O O O O Si O O O Si Si O Si Si Hf O O Hf Hf O Hf O O O O O O Hf O Hf O Hf Hf O O Hf Hf O O O O Hf O O Hf O O O O Hf Hf Hf O Hf O O O O O Hf O O O O O Hf O Hf Hf O Hf O O O Hf O Hf O O O O O Hf O O O O Ga Ga O O Ga Ga O O Ga O O O O Ga O Ga O Ga O", "tags": "10100011001001011011010010101011010110001111011001101101000110010101100012212221222112122222121212221112112111221111212111212122111122222121112111111111111111111111", "positions_angstrom": [[5.307, 9.36, 10.361], [5.356, 6.507, 5.623], [5.541, 1.574, 8.96], [4.18, 5.397, 5.462], [1.628, 4.806, 5.39], [1.114, 8.47, 7.557], [6.047, 5.188, 11.675], [10.044, 1.311, 19.2], [8.049, 5.33, 5.835], [6.78, 2.412, 8.288], [0.148, 1.585, 12.263], [6.089, 2.103, 5.771], [2.906, 4.525, 7.686], [2.667, 2.577, 12.212], [0.042, 10.028, 5.758], [7.901, 2.083, 14.803], [4.08, 4.835, 13.533], [6.75, 5.894, 5.03], [2.804, 5.615, 8.897], [8.693, 7.429, 13.572], [1.043, 8.726, 5.965], [5.607, 8.041, 9.464], [2.514, 9.02, 5.406], [9.442, 9.755, 8.091], [0.357, 1.759, 9.26], [4.476, 9.098, 7.309], [3.679, 9.506, 10.307], [7.927, 3.803, 6.343], [2.079, 10.388, 12.144], [8.487, 1.21, 6.54], [0.206, 4.702, 10.113], [1.662, 1.256, 10.078], [0.017, 8.71, 8.715], [0.156, 4.574, 11.708], [3.513, 2.834, 5.749], [1.698, 1.415, 11.706], [9.31, 0.874, 11.638], [0.571, 7.324, 5.304], [4.574, 1.642, 6.122], [4.758, 7.742, 8.143], [6.97, 1.9, 13.52], [9.506, 1.192, 10.042], [5.024, 2.494, 10.167], [7.905, 1.471, 12.226], [0.358, 5.767, 5.744], [0.519, 3.332, 9.376], [0.96, 9.081, 10.02], [5.62, 6.753, 7.206], [9.351, 6.058, 8.269], [1.358, 5.741, 9.646], [9.218, 5.051, 9.518], [4.083, 9.208, 5.728], [3.799, 5.233, 10.07], [0.19, 4.851, 13.282], [9.804, 0.37, 6.962], [9.608, 7.447, 9.046], [4.896, 7.964, 5.004], [0.142, 5.61, 7.364], [4.504, 1.344, 7.727], [9.312, 9.756, 12.003], [6.379, 5.601, 14.376], [0.369, 1.413, 7.667], [4.37, 0.25, 5.305], [5.692, 4.752, 13.171], [9.456, 5.36, 5.008], [2.412, 7.898, 11.987], [3.315, 7.041, 8.31], [2.26, 9.188, 11.016], [9.268, 8.927, 13.418], [8.207, 6.273, 7.155], [3.06, 4.377, 6.063], [7.349, 2.369, 6.752], [9.86, 3.211, 15.603], [10.054, 5.268, 22.711], [6.558, 8.075, 22.766], [8.319, 2.489, 18.792], [1.308, 9.226, 22.335], [10.056, 10.518, 22.712], [8.305, 3.976, 22.34], [1.01, 3.738, 14.176], [1.306, 7.756, 20.945], [1.304, 5.232, 20.753], [3.055, 5.268, 22.706], [5.775, 0.775, 13.796], [5.969, 9.088, 11.79], [3.056, 1.393, 21.236], [2.968, 1.017, 18.992], [8.308, 9.225, 22.339], [6.553, 2.826, 22.767], [6.555, 1.389, 21.242], [1.306, 3.976, 22.334], [8.304, 2.505, 20.953], [3.506, 3.667, 15.679], [3.057, 6.642, 21.236], [8.198, 8.334, 18.382], [4.814, 10.482, 20.754], [5.244, 8.912, 14.744], [3.057, 8.078, 22.762], [4.811, 5.233, 20.755], [4.806, 3.976, 22.337], [2.943, 6.894, 15.324], [3.256, 3.782, 18.424], [1.075, 10.498, 18.625], [8.307, 7.755, 20.95], [6.58, 9.102, 19.12], [1.578, 0.681, 16.869], [8.305, 5.229, 20.756], [1.218, 4.529, 18.542], [2.843, 7.386, 17.46], [1.913, 7.855, 13.875], [4.809, 7.757, 20.948], [10.054, 1.39, 21.239], [3.408, 6.431, 19.117], [9.717, 4.047, 18.914], [0.213, 9.04, 14.168], [2.648, 9.491, 14.931], [8.305, 10.48, 20.757], [2.929, 2.224, 17.077], [6.555, 5.266, 22.714], [6.587, 1.387, 19.108], [4.825, 5.999, 16.89], [0.969, 3.233, 16.954], [1.304, 10.482, 20.752], [8.529, 0.323, 16.046], [10.059, 8.078, 22.762], [5.257, 10.442, 18.538], [4.81, 9.226, 22.337], [1.304, 2.505, 20.945], [8.169, 6.09, 15.026], [6.913, 4.004, 18.513], [6.801, 10.104, 16.784], [9.449, 6.839, 18.93], [6.557, 6.64, 21.24], [4.807, 2.507, 20.947], [10.055, 6.641, 21.238], [6.556, 10.516, 22.715], [3.057, 10.519, 22.705], [4.517, 0.943, 16.75], [3.054, 2.828, 22.76], [6.09, 3.2, 13.24], [5.044, 5.103, 18.665], [1.668, 8.701, 18.237], [10.056, 2.828, 22.764], [9.456, 9.701, 17.52], [2.835, 1.465, 14.75], [8.3, 5.345, 18.743], [6.358, 9.549, 13.437], [4.463, 8.76, 17.46], [1.36, 5.999, 17.4], [5.925, 8.437, 16.395], [2.836, 3.176, 13.939], [6.649, 6.441, 19.09], [10.234, 1.143, 15.044], [4.217, 0.108, 15.094], [0.725, 6.299, 13.659], [8.079, 9.752, 14.248], [7.535, 7.475, 16.528], [8.876, 4.879, 16.44], [1.327, 0.287, 15.041], [9.219, 4.59, 13.963], [5.087, 4.191, 10.545], [5.95, 0.158, 9.623], [3.994, 5.392, 15.375], [8.802, 2.058, 16.984]]}, "run_times": ["melt and quench of 2 cells with the learned potential PET-MAD, 64 runs (164 atoms): 2,658 to 6,344 s each on 4 vCPUs (AMD EPYC, Intel Xeon).", "r²SCAN relaxation, 128 runs (164 atoms): 89 to 1,094 s each on 16 vCPUs (AMD EPYC, Intel Xeon).", "HSE06 single point, 4 runs (164 atoms): 358 to 728 s each on 16 vCPUs (AMD EPYC, Intel Xeon)."]}